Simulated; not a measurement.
{"material": "Ti₃Ir on GaP(001)", "family": "metallic compounds on III–V and II–VI semiconductors", "design": {"semiconductor": "GaP", "face": "(001)", "contact": "Ti3Ir"}, "name": "Ti₃Ir on GaP(001)", "semiconductor": "GaP", "semiconductor_face": "(001)", "contact": "Ti3Ir", "contact_structure": "relaxed from COD 1537950", "contact_space_group": "Pm-3n", "spin": "none, so any magnetic order is left out", "terminating_element": null, "segregated_element": null, "method": "Periodic cells of alternating semiconductor and contact, each with two interfaces and its own orientation of the contact, which takes the strain. The learned potential PET-MAD chose each cell's endings and arrangement. Our DFT code then relaxed all but the semiconductor's middle in r²SCAN (PAW, 480 eV). A barrier joins r²SCAN's Fermi level to the bulk's HSE06 band edges through the electrostatic potential in that middle, with spin–orbit coupling in the valence edge. It and the interface energy are means of the cell's two interfaces. The interface energy is against the bulk semiconductor and the strained contact, whose strain energy is the learned potential's, at the chemical potentials given, which are in the middle of any range that is left free, and against the pure element for any added atoms. That with no reservoir has each cell at the potentials that favour it least, of those that the two crystals allow. A relaxation has settled once its forces are under 0.12 eV/Å and the next step promises under 0.03 eV, or once they are under 0.35 eV/Å and two steps have gained under 0.03 eV.", "check_against_measurements": {"summary": "This method failed its comparison with measurements on such contacts. Against 47 published barriers of cleanly laid contacts on III–V crystals, nearly all pure metals and two on an antimony-covered face, it was 0.30 eV off (root mean square), and 0.19 eV too low on average. The difference between two contacts on one crystal was 0.22 eV off, which is worse than the 0.17 eV of predicting none, though the difference between two semiconductors under one metal did beat that. These compounds, the ordered alloys and interface energies are unchecked. So these values are this method's, and aren't known to be a real contact's.", "properties": {}}, "notes": ["every interface is clean and at 0 K; the search lets the outer 3 to 4 Å of each crystal mix, which for a reactive metal can take up most or all of the contact, as that may be only 11 Å thick", "the search is short and can miss the lowest arrangement, and the barriers have no image lowering or band bending", "the k-mesh is shifted to leave out the zone's centre, so states at a band's very edge aren't sampled; a negative barrier means that the Fermi level lies in the band, and its size is rough", "VASP supplied the band edges' small steps from the k-mesh to the true extrema, and the spin–orbit shift"], "caution": "Some of these results are doubtful; see the notes after them.", "electron_barrier_eV": 1.08, "hole_barrier_eV": 1.15, "hse06_band_gap_eV": 2.23, "interface_energy_J_per_m2": 0.0, "interface_energy_with_no_reservoir_J_per_m2": 0.51, "values_are": "means over the cells", "cells_without_a_result": 0, "barrier_standard_error_eV": 0.14, "barrier_standard_error_is": "from the 0.14 eV by which such a contact's cells usually scatter", "chemical_potentials_against_the_elements_eV": {"Ga": -0.53, "P": -0.53, "Ti": -0.41, "Ir": -1.24}, "cells": [{"contact_face": "(100)", "contact_strains_percent": [-2.4, -2.4], "area_angstrom2": 118.8, "formula": "Ga64Ir30P73Ti97", "electron_barrier_eV": 1.08, "hole_barrier_eV": 1.15, "interface_energy_J_per_m2": 0.0, "rough_electron_barriers_at_the_semiconductors_upper_and_lower_faces_from_the_field_in_its_middle_eV": [1.19, 0.98], "k_mesh": [4, 4, 1], "largest_force_eV_per_angstrom": 0.089, "relaxation_settled": true, "thickest_mixed_layer_angstrom": 3.5, "contact_atoms": 127, "contact_atoms_over_3.6_angstrom_from_the_semiconductors": 77, "structure_from_the_learned_potential": {"lattice_angstrom": [[7.707, 7.707, 0.0], [-7.707, 7.707, 0.0], [5.71, -1.833, 39.313]], "species": ["Ti", "Ti", "Ti", "Ti", "Ti", "Ir", "Ir", "Ti", "Ti", "Ti", "Ti", "Ir", "Ti", "Ti", "Ir", "Ir", "Ti", "Ti", "Ti", "Ti", "Ti", "Ti", "Ti", "Ti", "Ti", "P", "P", "P", "P", "P", "P", "P", "P", "Ti", "Ti", "Ga", "Ga", "Ga", "Ga", "Ga", "Ga", "Ga", "Ga", "P", "P", "P", "P", "P", "P", "P", "P", "Ga", "Ga", "Ga", "Ga", "Ga", "Ga", "Ga", "Ga", "P", "P", "P", "P", "P", "P", "P", "P", "Ga", "Ga", "Ga", "Ga", "Ga", "Ga", "Ga", "Ga", "P", "P", "P", "P", "P", "P", "P", "P", "Ga", "Ga", "Ga", "Ga", "Ga", "Ga", "Ga", "Ga", "P", "P", "P", "P", "P", "P", "P", "P", "Ga", "Ga", "Ga", "Ga", "Ga", "Ga", "Ga", "Ga", "P", "P", "P", "P", "P", "P", "P", "P", "Ga", "Ga", "Ga", "Ga", "Ga", "Ga", "Ga", "Ga", "P", "P", "P", "P", "P", "P", "P", "P", "Ga", "Ga", "Ga", "Ga", "Ga", "Ga", "Ga", "Ga", "P", "P", "P", "P", "P", "P", "P", "P", "Ga", "Ga", "Ga", "Ga", "Ga", "Ti", "Ti", "Ti", "Ga", "Ga", "Ti", "P", "P", "P", "Ga", "P", "P", "Ti", "P", "Ti", "Ti", "P", "Ti", "Ti", "Ti", "Ti", "Ir", "Ti", "Ir", "Ir", "Ir", "Ti", "Ir", "Ti", "Ti", "P", "P", "Ti", "Ti", "Ti", "Ti", "Ti", "Ir", "Ir", "Ir", "Ir", "Ir", "Ti", "Ti", "Ti", "Ti", "Ti", "Ti", "Ti", "Ti", "Ti", "Ti", "Ti", "Ti", "Ti", "Ti", "Ti", "Ti", "Ti", "Ti", "Ti", "Ti", "Ir", "Ir", "Ir", "Ir", "Ir", "Ti", "Ti", "Ti", "Ti", "Ti", "Ti", "Ti", "Ti", "Ti", "Ti", "Ir", "Ir", "Ir", "Ir", "Ir", "Ti", "Ti", "Ti", "Ti", "Ti", "Ti", "Ti", "Ti", "Ti", "Ti", "Ti", "Ti", "Ti", "Ti", "Ti", "Ti", "Ti", "Ti", "Ti", "Ti", "Ir", "Ir", "Ir", "Ir", "Ir", "Ti", "Ti", "Ti", "Ti", "Ti"], "cartesian_positions_angstrom": [[-4.825, 8.395, -13.989], [-1.83, 2.242, -13.99], [4.481, 5.28, -13.979], [-0.206, 6.872, -13.949], [1.348, 11.448, -13.936], [-0.859, 4.546, -12.912], [-5.7, 6.109, -12.854], [0.117, 0.357, -12.895], [1.789, 4.886, -12.874], [-0.594, 13.389, -12.882], [0.919, 2.622, -12.868], [0.591, 9.126, -12.77], [2.52, 7.186, -12.878], [3.226, 9.517, -12.843], [-4.063, 10.657, -12.78], [5.19, 7.594, -12.668], [-2.887, 6.545, -12.593], [-1.275, 11.011, -12.561], [-3.734, 4.19, -12.428], [-2.193, 8.723, -12.425], [-1.793, 2.355, -11.347], [-5.04, 8.334, -11.317], [4.456, 5.083, -11.266], [-0.056, 6.709, -11.18], [1.382, 11.678, -11.11], [-1.874, 4.926, -10.88], [-4.657, 5.938, -10.762], [2.263, 6.0, -10.741], [0.449, 1.551, -10.661], [-0.032, 9.201, -10.468], [-0.883, 12.506, -10.62], [3.476, 10.212, -10.522], [-3.677, 10.232, -10.439], [6.816, 7.214, -10.248], [3.968, 7.816, -10.346], [-1.89, 9.606, -9.003], [1.76, 9.732, -8.851], [-5.616, 9.745, -8.909], [-1.924, 1.895, -8.845], [5.213, 5.56, -8.79], [-6.263, 5.978, -8.92], [-1.325, 5.705, -8.689], [1.208, 5.868, -8.655], [5.885, 7.587, -7.561], [1.951, 7.792, -7.501], [-1.948, 7.689, -7.578], [-5.706, 7.802, -7.502], [1.849, 11.69, -7.538], [1.882, 3.909, -7.524], [-1.95, 11.449, -7.458], [-1.908, 3.79, -7.445], [7.792, 7.716, -6.108], [0.008, 3.82, -6.088], [-3.897, 3.868, -6.146], [-3.812, 7.704, -6.124], [-3.881, 11.544, -6.123], [3.899, 7.704, -6.136], [-0.043, 7.744, -6.134], [-0.021, 11.571, -6.111], [0.0, 1.927, -4.769], [0.0, 5.781, -4.769], [-3.854, 5.781, -4.769], [-3.854, 9.634, -4.769], [3.854, 5.781, -4.769], [3.854, 9.634, -4.769], [0.0, 9.634, -4.769], [0.0, 13.488, -4.769], [1.927, 13.488, -3.406], [1.927, 1.927, -3.406], [-1.927, 1.927, -3.406], [-1.927, 5.781, -3.406], [-1.927, 9.634, -3.406], [5.781, 5.781, -3.406], [1.927, 5.781, -3.406], [1.927, 9.634, -3.406], [-5.781, 7.708, -2.044], [1.927, 3.854, -2.044], [-1.927, 3.854, -2.044], [-1.927, 7.708, -2.044], [-1.927, 11.561, -2.044], [5.781, 7.708, -2.044], [1.927, 7.708, -2.044], [1.927, 11.561, -2.044], [-3.854, 3.854, -0.681], [-3.854, 7.708, -0.681], [7.708, 7.708, -0.681], [0.0, 3.854, -0.681], [0.0, 7.708, -0.681], [0.0, 11.561, -0.681], [-3.854, 11.561, -0.681], [3.854, 7.708, -0.681], [-3.854, 5.781, 0.681], [-3.854, 9.634, 0.681], [0.0, 1.927, 0.681], [0.0, 5.781, 0.681], [0.0, 9.634, 0.681], [0.0, 13.488, 0.681], [3.854, 5.781, 0.681], [3.854, 9.634, 0.681], [-1.927, 1.927, 2.044], [-1.927, 5.781, 2.044], [-5.781, 5.781, 2.044], [-5.781, 9.634, 2.044], [1.927, 5.781, 2.044], [1.927, 9.634, 2.044], [-1.927, 9.634, 2.044], [-1.927, 13.488, 2.044], [-1.927, 3.854, 3.406], [-1.927, 7.708, 3.406], [-5.781, 7.708, 3.406], [1.927, 3.854, 3.406], [1.927, 7.708, 3.406], [1.927, 11.561, 3.406], [-1.927, 11.561, 3.406], [5.781, 7.708, 3.406], [7.708, 7.708, 4.769], [0.0, 3.854, 4.769], [3.854, 11.561, 4.769], [-3.854, 7.708, 4.769], [-3.854, 11.561, 4.769], [3.854, 7.708, 4.769], [0.0, 7.708, 4.769], [0.0, 11.561, 4.769], [-0.055, 1.907, 6.135], [0.021, 5.762, 6.116], [-3.8, 5.796, 6.133], [-3.874, 9.638, 6.172], [3.876, 5.785, 6.161], [3.881, 9.623, 6.138], [-0.048, 9.641, 6.128], [-0.023, 13.5, 6.109], [1.916, 9.535, 7.393], [-5.775, 5.827, 7.38], [1.922, 5.694, 7.495], [1.854, 1.922, 7.488], [-1.866, 5.8, 7.507], [-1.948, 9.705, 7.566], [5.769, 9.547, 7.576], [5.812, 5.861, 7.559], [1.969, 11.549, 8.658], [-1.656, 7.739, 8.847], [-1.869, 3.837, 8.873], [1.842, 7.643, 8.83], [1.852, 3.785, 8.917], [-2.035, 11.693, 8.939], [-5.815, 7.675, 8.873], [5.936, 7.708, 9.064], [0.053, 11.857, 9.878], [-3.712, 7.687, 9.903], [3.864, 7.094, 9.929], [3.86, 11.507, 10.031], [-0.112, 4.063, 10.456], [1.651, 8.626, 11.055], [2.129, 2.634, 11.058], [-1.16, 8.238, 11.274], [-6.269, 7.647, 11.275], [2.888, 5.191, 11.449], [-2.219, 12.165, 11.527], [-3.137, 9.991, 11.499], [3.935, 9.539, 11.588], [-4.189, 5.568, 11.616], [-1.578, 5.67, 11.83], [-0.14, 13.578, 11.728], [0.003, 10.366, 11.754], [5.71, 7.856, 11.849], [-0.149, 1.82, 12.215], [2.311, 11.202, 12.336], [-3.784, 7.917, 12.455], [0.969, 6.91, 12.591], [0.915, 4.158, 13.036], [2.871, 8.4, 13.717], [-4.254, 10.872, 13.564], [-5.71, 6.092, 13.582], [0.021, 11.995, 13.603], [-1.84, 9.972, 13.69], [-6.056, 8.928, 13.696], [-1.437, 7.276, 13.829], [4.615, 10.306, 13.816], [0.501, 9.157, 13.849], [3.321, 5.798, 13.865], [-3.337, 5.238, 13.907], [-0.294, 14.85, 13.873], [5.086, 7.649, 14.312], [-1.019, 4.742, 14.442], [-0.717, 2.112, 14.762], [-2.222, 12.726, 14.814], [0.891, 6.47, 15.015], [2.416, 11.111, 14.969], [-3.728, 8.044, 14.974], [6.291, 7.337, 16.336], [-2.988, 10.431, 16.196], [-4.539, 5.768, 16.261], [1.651, 8.834, 16.295], [0.152, 4.212, 16.42], [2.001, 2.313, 16.133], [0.482, 13.096, 16.178], [-1.04, 8.47, 16.292], [-2.588, 3.821, 16.351], [3.563, 6.918, 16.351], [-6.451, 7.742, 16.225], [-0.318, 10.81, 16.234], [-1.824, 6.19, 16.395], [4.364, 9.254, 16.303], [2.816, 4.622, 16.233], [-0.649, 1.906, 17.547], [-2.196, 12.702, 17.547], [-3.777, 8.119, 17.534], [2.394, 11.177, 17.54], [0.903, 6.564, 17.63], [-0.282, 14.633, 18.814], [-1.835, 10.024, 18.834], [-3.379, 5.402, 18.863], [2.811, 8.492, 18.876], [1.274, 3.831, 18.842], [-6.059, 8.86, 18.834], [0.101, 11.946, 18.826], [-1.438, 7.326, 18.862], [4.744, 10.397, 18.857], [3.21, 5.771, 18.867], [-5.675, 6.16, 18.801], [0.491, 9.254, 18.845], [-1.034, 4.601, 18.886], [5.13, 7.702, 18.887], [-4.121, 10.787, 18.828], [-0.657, 1.908, 20.163], [-2.219, 12.712, 20.142], [-3.755, 8.101, 20.125], [2.426, 11.175, 20.128], [0.899, 6.548, 20.166], [6.278, 7.316, 21.44], [-2.979, 10.411, 21.425], [-4.519, 5.78, 21.413], [1.66, 8.86, 21.434], [0.112, 4.23, 21.439], [2.031, 2.311, 21.464], [0.496, 13.097, 21.395], [-1.052, 8.475, 21.4], [-2.597, 3.839, 21.411], [3.582, 6.931, 21.475], [-6.433, 7.711, 21.404], [-0.274, 10.8, 21.401], [-1.827, 6.17, 21.409], [4.351, 9.241, 21.48], [2.81, 4.623, 21.457], [-0.663, 1.915, 22.738], [-2.201, 12.73, 22.722], [-3.748, 8.104, 22.717], [2.419, 11.156, 22.714], [0.889, 6.538, 22.724], [-0.28, 14.641, 23.951], [-1.826, 10.038, 23.925], [-3.392, 5.406, 23.968], [2.82, 8.449, 24.122], [1.237, 3.851, 24.098], [-6.07, 8.883, 24.038], [0.125, 11.936, 23.968], [-1.439, 7.331, 23.963], [4.742, 10.374, 24.026], [3.196, 5.774, 24.07], [-5.653, 6.144, 23.977], [0.534, 9.227, 23.941], [-1.061, 4.615, 23.928], [5.134, 7.688, 24.123], [-4.141, 10.814, 24.078]]}, "structure_relaxed_in_r2scan": {"lattice_angstrom": [[7.707, 7.707, 0.0], [-7.707, 7.707, 0.0], [5.759, -1.859, 39.317]], "species": ["Ti", "Ti", "Ti", "Ti", "Ti", "Ir", "Ir", "Ti", "Ti", "Ti", "Ti", "Ir", "Ti", "Ti", "Ir", "Ir", "Ti", "Ti", "Ti", "Ti", "Ti", "Ti", "Ti", "Ti", "Ti", "P", "P", "P", "P", "P", "P", "P", "P", "Ti", "Ti", "Ga", "Ga", "Ga", "Ga", "Ga", "Ga", "Ga", "Ga", "P", "P", "P", "P", "P", "P", "P", "P", "Ga", "Ga", "Ga", "Ga", "Ga", "Ga", "Ga", "Ga", "P", "P", "P", "P", "P", "P", "P", "P", "Ga", "Ga", "Ga", "Ga", "Ga", "Ga", "Ga", "Ga", "P", "P", "P", "P", "P", "P", "P", "P", "Ga", "Ga", "Ga", "Ga", "Ga", "Ga", "Ga", "Ga", "P", "P", "P", "P", "P", "P", "P", "P", "Ga", "Ga", "Ga", "Ga", "Ga", "Ga", "Ga", "Ga", "P", "P", "P", "P", "P", "P", "P", "P", "Ga", "Ga", "Ga", "Ga", "Ga", "Ga", "Ga", "Ga", "P", "P", "P", "P", "P", "P", "P", "P", "Ga", "Ga", "Ga", "Ga", "Ga", "Ga", "Ga", "Ga", "P", "P", "P", "P", "P", "P", "P", "P", "Ga", "Ga", "Ga", "Ga", "Ga", "Ti", "Ti", "Ti", "Ga", "Ga", "Ti", "P", "P", "P", "Ga", "P", "P", "Ti", "P", "Ti", "Ti", "P", "Ti", "Ti", "Ti", "Ti", "Ir", "Ti", "Ir", "Ir", "Ir", "Ti", "Ir", "Ti", "Ti", "P", "P", "Ti", "Ti", "Ti", "Ti", "Ti", "Ir", "Ir", "Ir", "Ir", "Ir", "Ti", "Ti", "Ti", "Ti", "Ti", "Ti", "Ti", "Ti", "Ti", "Ti", "Ti", "Ti", "Ti", "Ti", "Ti", "Ti", "Ti", "Ti", "Ti", "Ti", "Ir", "Ir", "Ir", "Ir", "Ir", "Ti", "Ti", "Ti", "Ti", "Ti", "Ti", "Ti", "Ti", "Ti", "Ti", "Ir", "Ir", "Ir", "Ir", "Ir", "Ti", "Ti", "Ti", "Ti", "Ti", "Ti", "Ti", "Ti", "Ti", "Ti", "Ti", "Ti", "Ti", "Ti", "Ti", "Ti", "Ti", "Ti", "Ti", "Ti", "Ir", "Ir", "Ir", "Ir", "Ir", "Ti", "Ti", "Ti", "Ti", "Ti"], "cartesian_positions_angstrom": [[-4.868, 8.391, -13.981], [-1.852, 2.257, -13.99], [4.438, 5.312, -13.967], [-0.22, 6.928, -13.935], [1.299, 11.482, -13.92], [-0.882, 4.568, -12.87], [-5.768, 6.133, -12.823], [0.109, 0.372, -12.94], [1.758, 4.919, -12.949], [-0.641, 13.397, -12.901], [0.876, 2.662, -12.928], [0.549, 9.172, -12.706], [2.478, 7.242, -12.932], [3.218, 9.567, -12.917], [-4.126, 10.662, -12.774], [5.177, 7.62, -12.708], [-2.92, 6.535, -12.654], [-1.331, 11.016, -12.597], [-3.784, 4.211, -12.443], [-2.228, 8.754, -12.528], [-1.813, 2.395, -11.358], [-5.039, 8.367, -11.286], [4.421, 5.083, -11.288], [-0.075, 6.69, -11.172], [1.38, 11.652, -11.091], [-1.902, 4.917, -10.848], [-4.659, 5.949, -10.772], [2.278, 6.057, -10.77], [0.418, 1.57, -10.656], [0.019, 9.148, -10.406], [-0.881, 12.494, -10.609], [3.48, 10.174, -10.537], [-3.637, 10.266, -10.463], [6.871, 7.188, -10.209], [4.107, 7.817, -10.451], [-1.862, 9.619, -9.02], [1.816, 9.678, -8.867], [-5.629, 9.73, -8.927], [-1.869, 1.887, -8.848], [5.212, 5.551, -8.804], [-6.239, 5.959, -8.915], [-1.312, 5.727, -8.7], [1.25, 5.864, -8.686], [5.9, 7.591, -7.563], [1.951, 7.77, -7.477], [-1.948, 7.704, -7.571], [-5.731, 7.795, -7.503], [1.854, 11.664, -7.559], [1.885, 3.901, -7.528], [-1.953, 11.448, -7.448], [-1.898, 3.8, -7.45], [7.78, 7.716, -6.111], [0.009, 3.819, -6.092], [-3.896, 3.868, -6.163], [-3.824, 7.702, -6.139], [-3.884, 11.54, -6.125], [3.898, 7.7, -6.148], [-0.03, 7.748, -6.137], [-0.012, 11.568, -6.126], [0.0, 1.927, -4.769], [0.0, 5.781, -4.769], [-3.854, 5.781, -4.769], [-3.854, 9.634, -4.769], [3.854, 5.781, -4.769], [3.854, 9.634, -4.769], [0.0, 9.634, -4.769], [0.0, 13.488, -4.769], [1.927, 13.488, -3.406], [1.927, 1.927, -3.406], [-1.927, 1.927, -3.406], [-1.927, 5.781, -3.406], [-1.927, 9.634, -3.406], [5.781, 5.781, -3.406], [1.927, 5.781, -3.406], [1.927, 9.634, -3.406], [-5.781, 7.708, -2.044], [1.927, 3.854, -2.044], [-1.927, 3.854, -2.044], [-1.927, 7.708, -2.044], [-1.927, 11.561, -2.044], [5.781, 7.708, -2.044], [1.927, 7.708, -2.044], [1.927, 11.561, -2.044], [-3.854, 3.854, -0.681], [-3.854, 7.708, -0.681], [7.708, 7.708, -0.681], [0.0, 3.854, -0.681], [0.0, 7.708, -0.681], [0.0, 11.561, -0.681], [-3.854, 11.561, -0.681], [3.854, 7.708, -0.681], [-3.854, 5.781, 0.681], [-3.854, 9.634, 0.681], [0.0, 1.927, 0.681], [0.0, 5.781, 0.681], [0.0, 9.634, 0.681], [0.0, 13.488, 0.681], [3.854, 5.781, 0.681], [3.854, 9.634, 0.681], [-1.927, 1.927, 2.044], [-1.927, 5.781, 2.044], [-5.781, 5.781, 2.044], [-5.781, 9.634, 2.044], [1.927, 5.781, 2.044], [1.927, 9.634, 2.044], [-1.927, 9.634, 2.044], [-1.927, 13.488, 2.044], [-1.927, 3.854, 3.406], [-1.927, 7.708, 3.406], [-5.781, 7.708, 3.406], [1.927, 3.854, 3.406], [1.927, 7.708, 3.406], [1.927, 11.561, 3.406], [-1.927, 11.561, 3.406], [5.781, 7.708, 3.406], [7.708, 7.708, 4.769], [0.0, 3.854, 4.769], [3.854, 11.561, 4.769], [-3.854, 7.708, 4.769], [-3.854, 11.561, 4.769], [3.854, 7.708, 4.769], [0.0, 7.708, 4.769], [0.0, 11.561, 4.769], [-0.058, 1.908, 6.127], [0.018, 5.765, 6.116], [-3.814, 5.796, 6.133], [-3.87, 9.637, 6.156], [3.871, 5.783, 6.156], [3.88, 9.629, 6.132], [-0.044, 9.643, 6.133], [-0.023, 13.497, 6.105], [1.923, 9.536, 7.414], [-5.786, 5.817, 7.405], [1.917, 5.684, 7.506], [1.861, 1.921, 7.473], [-1.878, 5.8, 7.506], [-1.954, 9.72, 7.571], [5.763, 9.529, 7.58], [5.814, 5.862, 7.556], [1.953, 11.548, 8.688], [-1.67, 7.742, 8.844], [-1.882, 3.834, 8.855], [1.881, 7.629, 8.828], [1.836, 3.762, 8.909], [-2.081, 11.701, 8.938], [-5.824, 7.686, 8.88], [5.946, 7.697, 9.06], [0.009, 11.85, 9.893], [-3.734, 7.651, 9.899], [3.88, 7.011, 9.966], [3.858, 11.523, 10.037], [-0.128, 4.038, 10.443], [1.642, 8.664, 11.009], [2.165, 2.572, 11.03], [-1.162, 8.267, 11.229], [-6.363, 7.641, 11.297], [2.827, 5.105, 11.436], [-2.291, 12.259, 11.556], [-3.116, 10.034, 11.541], [3.947, 9.534, 11.554], [-4.19, 5.597, 11.605], [-1.514, 5.759, 11.753], [-0.19, 13.558, 11.726], [0.015, 10.355, 11.777], [5.695, 7.864, 11.84], [-0.171, 1.832, 12.21], [2.308, 11.176, 12.3], [-3.807, 7.959, 12.444], [0.944, 6.989, 12.56], [0.859, 4.102, 13.028], [2.892, 8.408, 13.696], [-4.289, 10.868, 13.608], [-5.673, 6.09, 13.67], [0.035, 11.999, 13.615], [-1.848, 10.02, 13.741], [-6.028, 8.897, 13.667], [-1.428, 7.283, 13.848], [4.598, 10.323, 13.807], [0.509, 9.163, 13.897], [3.318, 5.8, 13.798], [-3.258, 5.24, 13.882], [-0.29, 14.819, 13.852], [5.103, 7.642, 14.335], [-0.989, 4.749, 14.487], [-0.711, 2.088, 14.733], [-2.228, 12.743, 14.788], [0.948, 6.458, 14.978], [2.425, 11.117, 14.939], [-3.676, 8.062, 14.94], [6.323, 7.344, 16.338], [-3.003, 10.445, 16.195], [-4.52, 5.77, 16.257], [1.643, 8.84, 16.292], [0.199, 4.198, 16.401], [2.015, 2.292, 16.128], [0.482, 13.094, 16.152], [-1.038, 8.486, 16.286], [-2.604, 3.834, 16.385], [3.56, 6.949, 16.369], [-6.402, 7.702, 16.214], [-0.316, 10.82, 16.242], [-1.825, 6.198, 16.443], [4.333, 9.266, 16.308], [2.858, 4.648, 16.268], [-0.619, 1.896, 17.511], [-2.178, 12.728, 17.513], [-3.785, 8.107, 17.519], [2.364, 11.181, 17.535], [0.919, 6.547, 17.601], [-0.274, 14.647, 18.788], [-1.841, 10.042, 18.797], [-3.374, 5.396, 18.887], [2.811, 8.491, 18.906], [1.296, 3.813, 18.847], [-6.04, 8.846, 18.824], [0.098, 11.944, 18.816], [-1.437, 7.32, 18.859], [4.744, 10.406, 18.862], [3.227, 5.789, 18.878], [-5.682, 6.152, 18.784], [0.485, 9.234, 18.811], [-0.998, 4.588, 18.892], [5.156, 7.719, 18.888], [-4.118, 10.804, 18.842], [-0.649, 1.911, 20.14], [-2.214, 12.723, 20.132], [-3.747, 8.102, 20.121], [2.445, 11.166, 20.128], [0.914, 6.532, 20.16], [6.291, 7.322, 21.442], [-2.96, 10.415, 21.422], [-4.516, 5.778, 21.408], [1.666, 8.847, 21.438], [0.114, 4.218, 21.44], [2.032, 2.324, 21.474], [0.513, 13.098, 21.396], [-1.035, 8.47, 21.377], [-2.585, 3.823, 21.411], [3.582, 6.911, 21.524], [-6.424, 7.726, 21.395], [-0.266, 10.8, 21.38], [-1.823, 6.162, 21.431], [4.361, 9.23, 21.526], [2.839, 4.62, 21.47], [-0.653, 1.905, 22.752], [-2.168, 12.74, 22.74], [-3.728, 8.118, 22.714], [2.415, 11.141, 22.72], [0.882, 6.52, 22.741], [-0.272, 14.658, 23.946], [-1.803, 10.042, 23.898], [-3.375, 5.388, 23.944], [2.818, 8.432, 24.156], [1.241, 3.825, 24.106], [-6.052, 8.895, 24.035], [0.145, 11.937, 23.95], [-1.441, 7.322, 23.945], [4.736, 10.365, 24.033], [3.204, 5.755, 24.106], [-5.653, 6.16, 23.956], [0.532, 9.209, 23.91], [-1.054, 4.606, 23.919], [5.14, 7.701, 24.146], [-4.094, 10.826, 24.095]]}}], "notes_on_the_results": {"notes": ["in cell 1 the two interfaces together are rich in the semiconductor's anions, as the search could choose among a face's endings and add atoms; a real contact with fewer to draw on could have another barrier", "in its cell the two crystals have mixed, so the interface isn't abrupt: the barrier there is that of the mixed layer found, and not of the contact's own crystal and face, and the interface energy includes the heat of that reaction, as far as this thin cell and short search let it go", "the search could add or remove atoms at the chemical potentials given, as if from a reservoir, and the interface energy includes what that gained; had the two crystals been their only source, with pure elements left over, the same cells would give 0.51 J/m², or less if those elements reacted in turn"]}, "run_times": ["structure search with the learned potential PET-MAD (264 atoms): 933 s on 16 vCPUs (Intel Xeon).", "r²SCAN relaxation in our DFT code (264 atoms): 692 s on 60 vCPUs (AMD EPYC).", "r²SCAN single point in our DFT code (264 atoms): 1,643 s on 60 vCPUs (AMD EPYC)."]}